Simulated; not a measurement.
{"material": "bilayer TaCoTe₃", "family": "van der Waals bilayers", "design": {"layer": "TaCoTe3"}, "joint": "bilayer TaCoTe₃", "method": "Two layers in vacuum, at 0 K, with their atoms and lattice relaxed in r²SCAN+rVV10 (PAW, 500 eV, and 700 eV for the lattice). They are also pressed up to 1.2 Å closer and relaxed again, and the lower minimum is kept. Stiffnesses are those between the layers' centres of mass, with each plane of atoms free to move as a whole, and that for shear is the mean of two directions. The parted layers keep the joint's lattice. Where a crystal has two unlike gaps that alternate, only one is calculated. Band gaps are found on a k-mesh, where any spin–orbit shift is r²SCAN's, and any shift to HSE06 is interpolated from a mesh that may be coarser. Energies and forces have no spin–orbit coupling or dipole correction. No other stacking, magnetic order or charge-density wave is sought.", "check_against_measurements": {"summary": "Against the shear modes of few-layer graphene, hBN and 18 stacks of chalcogenides, measured by Raman scattering or pump and probe, the mean shear stiffness was 38% off in a change between two of them, and it met the check's bar only without Bi₂Te₃ (Zhao et al., 2014), which had been set aside beforehand. It was too low in every case, and by 26 to 62% in the tellurides, among them MnBi₂Te₄ (Bartram et al., 2022), the only magnet or ternary, and one crystal's softer direction was threefold off (Froehlicher et al., 2017). Against breathing modes the normal stiffness was too low in 17 of 20 crystals, and most of its error is from Bi₂Te₃ and MnBi₂Te₄, whose measurements others contradict. The gap was 0.15 Å wider on average than 26 bulk crystals' (Crystallography Open Database), or 0.08 Å without the four whose outermost atoms are pnictogens. The work of separation missed its bar, and at 0.19 J/m² off in a change did no better than predicting none.", "properties": {"shear stiffness": {"bar": "met", "least_change_taken_as_resolved": "40%"}, "normal stiffness": {"bar": "missed, with an error in a change of 76% on all 20 crystals, against a bar of 28%, and 104% for predicting no change", "least_change_taken_as_resolved": "80%"}, "gap between the layers": {"bar": "missed, with an error in a change of 0.33 Å, against a bar of 0.15, and 0.64 for predicting no change", "least_change_taken_as_resolved": "0.35 Å"}}, "failed": {"work of separation": "an error in a change of 0.19 J/m², against a bar of 0.10 and 0.19 for predicting no change"}}, "start": "The layers began as they lie in a library's structure of the crystal, which a learned potential had relaxed. The library doesn't list that structure as measured. Their gap began at 2.94 Å. Once relaxed, they were pressed 1.2 Å closer and relaxed again, which led to the same energy, within 0.002 J/m².", "spins": "The spins began parallel. The cell's moment is 6.54 μB.", "k_mesh": [15, 6], "values": {"normal_stiffness_GPa_per_nm": 48.7, "breathing_mode_per_cm": 22.2, "breathing_mode_share_of_rigid_motion": 0.99, "shear_stiffness_GPa_per_nm": 21.6, "shear_modes_per_cm": [14.4, 15.1], "gap_between_outermost_nuclei_angstrom": 2.644, "nearest_atoms": "Te–Te", "nearest_distance_angstrom": 3.86, "work_of_separation_J_per_m2": 0.327, "rigid_pull_angstrom_and_J_per_m2": [[-0.3625, 0.0474], [-0.1825, 0.0102], [-0.0025, 0.0], [0.1775, 0.0069], [0.3575, 0.0239], [0.5375, 0.0464], [0.7175, 0.0712], [0.8975, 0.0964], [1.0775, 0.1206]], "one_layer_as_it_lies_in_the_joint": {"method": "r²SCAN+rVV10 without spin–orbit coupling", "band_gap_eV": 0}, "bilayer": {"method": "r²SCAN+rVV10 without spin–orbit coupling", "band_gap_eV": 0}}, "structure_before_relaxing": {"lattice_angstrom": [[3.566, 0.0, 0.0], [0.0, 10.3927, 0.0], [0.0, 0.0, 27.0]], "symbols": ["Co", "Co", "Ta", "Te", "Te", "Te", "Te", "Ta", "Te", "Te", "Co", "Co", "Ta", "Te", "Te", "Te", "Te", "Ta", "Te", "Te"], "positions_angstrom": [[2.675, 9.346, 9.576], [0.892, 1.046, 9.979], [0.892, 7.188, 9.533], [0.892, 9.3, 11.362], [2.675, 1.093, 8.192], [2.675, 7.83, 7.525], [0.892, 2.562, 12.029], [2.675, 3.204, 10.022], [2.675, 5.835, 11.32], [0.892, 4.558, 8.234], [2.675, 1.824, 17.021], [0.892, 3.917, 17.424], [0.892, 10.059, 16.978], [0.892, 1.778, 18.808], [2.675, 3.964, 15.638], [2.675, 0.308, 14.971], [0.892, 5.433, 19.475], [2.675, 6.075, 17.467], [2.675, 8.706, 18.766], [0.892, 7.428, 15.68]], "layer": [0, 0, 0, 0, 0, 0, 0, 0, 0, 0, 1, 1, 1, 1, 1, 1, 1, 1, 1, 1]}, "structure": {"lattice_angstrom": [[3.6204, 0.0, 0.0], [0.0, 10.2628, 0.0], [0.0, 0.0, 25.92]], "symbols": ["Co", "Co", "Ta", "Te", "Te", "Te", "Te", "Ta", "Te", "Te", "Co", "Co", "Ta", "Te", "Te", "Te", "Te", "Ta", "Te", "Te"], "positions_angstrom": [[2.715, 9.287, 9.339], [0.905, 0.935, 9.611], [0.905, 7.116, 9.265], [0.905, 9.113, 11.134], [2.715, 1.102, 7.812], [2.715, 7.739, 7.3], [0.905, 2.491, 11.639], [2.715, 3.108, 9.685], [2.715, 5.731, 10.964], [0.905, 4.5, 7.998], [2.715, 1.9, 16.311], [0.905, 3.811, 16.583], [0.905, 9.989, 16.237], [0.905, 1.733, 18.111], [2.715, 3.985, 14.789], [2.715, 0.344, 14.283], [0.905, 5.359, 18.623], [2.715, 5.982, 16.657], [2.715, 8.598, 17.925], [0.905, 7.367, 14.958]], "layer": [0, 0, 0, 0, 0, 0, 0, 0, 0, 0, 1, 1, 1, 1, 1, 1, 1, 1, 1, 1]}, "run_times": ["r²SCAN+rVV10 relaxation of the lattice in the DFT code, 2 runs (20 atoms): 1,319 to 4,371 s each on 16 vCPUs (Intel Xeon).", "r²SCAN+rVV10 relaxation, 3 runs (10 to 20 atoms): 56 to 141 s each on 16 vCPUs (AMD EPYC).", "r²SCAN+rVV10 single points, 90 runs (20 atoms): 48 to 348 s each on 16 vCPUs (AMD EPYC, Intel Xeon).", "r²SCAN+rVV10 band edges, 2 runs (10 to 20 atoms): 146 to 152 s each on 16 vCPUs (AMD EPYC, Intel Xeon)."]}